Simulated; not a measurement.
{"formula": "In4SnSe8", "space_group": "R3m", "property": "band gap", "method": {"name": "HSE06, without phonons or spin–orbit coupling, but for the values that name the coupling", "program": "dft", "known_error": "In our tests on 27 semiconductors to which it gave under 1 eV, HSE06 missed the measured gap by 0.2 eV on average."}, "notes": ["HSE06's band edges were sought on its k-mesh, at points where the ground state's bands lie at or near their edges, and where its own levels pointed to a narrower gap. So a place that symmetry doesn't fix is usually taken from those bands, and is only rough.", "The change that spin–orbit coupling makes to the gap is from HSE06 made self-consistent with it.", "In our tests on 16 gaps under 4 eV, HSE06 with the coupling was 0.2 eV narrower than measured on average, and it can be 1 eV narrower in an ionic crystal.", "Coordinates of k are in the reciprocal axes of the conventional cell."], "structure": {"cell": {"a": 7.906, "c": 19.347}, "sites": [["In", "3a", 0, 0, 0], ["In", "9b", 0.152, 0.848, 0.4665], ["Sn", "3a", 0, 0, 0.6205], ["Se", "3a", 0, 0, 0.3804], ["Se", "3a", 0, 0, 0.8664], ["Se", "9b", 0.1546, 0.8454, 0.716], ["Se", "9b", 0.1677, 0.8323, 0.2166]], "relaxed_in": "r²SCAN+rVV10", "starting_structure": "a calculated one, made by putting other elements into a structure from the Materials Project or the Crystallography Open Database and relaxing it with the learned potential PET-OMat"}, "values": {"band_gap_eV": 0.46, "gap_type": "indirect", "valence_top_at": "near k = (0.26, 0, 1.17)", "conduction_bottom_at": "Γ", "least_direct_gap_eV": 0.58, "least_direct_gap_at": "Γ", "band_gap_with_spin_orbit_eV": 0.4, "least_direct_gap_with_spin_orbit_eV": 0.45}, "ground_state": {"method": "r²SCAN+rVV10", "program": "dft", "energy_above_hull_meV_per_atom": 12, "band_gap_eV": 0.13, "band_gap_with_spin_orbit_eV": 0.1, "magnetic_order": "none"}, "notes_on_the_results": {"notes": ["The coupling changes the ground state's gap by at most a third, and on average narrows its direct gaps by under a third of the least one, so the bands are taken not to be inverted by it."]}, "run_times": {"this_property": ["HSE06 single point with band energies, 4 runs (13 atoms): from 32 s (3×3×3 k-mesh, bands at 5 k-points) to 1.9 min (50 k-points, bands at 3 k-points) on 16 vCPUs, summing to 5.0 min.", "HSE06+SOC single point with band energies, 2 runs (13 atoms, 3×3×3 k-mesh): 2.8 min (bands at 3 k-points) and 2.8 min (bands at 2 k-points) on 32 vCPUs (AMD EPYC).", "Together these used 4.3 vCPU-hours."]}}